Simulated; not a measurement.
{"formula": "C15H11ClN4", "space_group": "P-1", "property": "relaxed structure and formation energy", "method": {"name": "r²SCAN+rVV10", "program": "dft", "known_error": "On molecular and organic crystals with hydrogen in our tests, none with a Hubbard U, it put 14 formation energies 0.1 eV per atom below their measured enthalpies, and made volumes 5% too small, on average. Its competing phases and elements may have used any of our builds. Put on one zero, their energies agreed within 0.13 meV per atom in nine of ten, but about one magnetic run in fifty ended in another state."}, "notes": ["The hull is built from a list of measured and predicted phases of these elements, in the same method. Most of those were relaxed by a learned potential and then loosely by DFT, which in a few left the potential's cell as it was.", "The formation energy leaves out zero-point energy, which matters with so much hydrogen, and in our tests those of compounds rich in N–H bonds lay 0.06 to 0.19 eV per atom below their measured enthalpies.", "The cohesive energy is relative to free atoms, and not to free molecules.", "An organic compound can lie far above the hull and still keep, since its bonds change only over high barriers.", "The groups are judged by their atoms' distances, and leave out bonds to metals.", "A label such as C1 counts that element's sites, in the structure's order.", "The formation energy is relative to graphite, H₂ molecules, N₂ molecules and Cl₂ molecules.", "Our list of phases has no other structure of this formula, so none was compared.", "In a crystal of molecules, the gap in r²SCAN+rVV10 was typically 35 to 45% narrower than by G₀W₀ in our tests."], "structure": {"cell": {"a": 6.631, "b": 7.132, "c": 13.776, "alpha": 78.08, "beta": 76.58, "gamma": 75.14}, "sites": [["C", "2i", 0.0016, 0.0608, 0.1641], ["C", "2i", 0.0098, 0.5508, 0.1734], ["C", "2i", 0.1066, 0.2583, 0.9778], ["C", "2i", 0.1054, 0.7639, 0.981], ["C", "2i", 0.1506, 0.3664, 0.8803], ["C", "2i", 0.2132, 0.0876, 0.1225], ["C", "2i", 0.2187, 0.5748, 0.1327], ["C", "2i", 0.2271, 0.7862, 0.5926], ["C", "2i", 0.2582, 0.8427, 0.489], ["C", "2i", 0.2663, 0.68, 0.0379], ["C", "2i", 0.3671, 0.2733, 0.5221], ["C", "2i", 0.3954, 0.3299, 0.4181], ["C", "2i", 0.4007, 0.7003, 0.6396], ["C", "2i", 0.4615, 0.8146, 0.4285], ["C", "2i", 0.4916, 0.8814, 0.3204], ["H", "2i", 0.0253, 0.5326, 0.752], ["H", "2i", 0.0322, 0.0234, 0.7612], ["H", "2i", 0.0672, 0.8132, 0.6369], ["H", "2i", 0.1252, 0.9119, 0.4518], ["H", "2i", 0.2577, 0.3949, 0.3834], ["H", "2i", 0.3127, 0.3828, 0.8503], ["H", "2i", 0.3431, 0.508, 0.1763], ["H", "2i", 0.3474, 0.118, 0.7216], ["H", "2i", 0.3777, 0.6607, 0.7212], ["H", "2i", 0.426, 0.702, 0.0064], ["H", "2i", 0.478, 0.961, 0.8571], ["N", "2i", 0.1524, 0.868, 0.8867], ["N", "2i", 0.265, 0.1804, 0.0305], ["N", "2i", 0.331, 0.944, 0.2755], ["N", "2i", 0.3731, 0.0165, 0.1766], ["Cl", "2i", 0.1097, 0.3099, 0.5916]], "relaxed_in": "r²SCAN+rVV10", "before_relaxation": {"source": "a measured one from the Crystallography Open Database", "space_group": "P-1", "cell": {"a": 6.687, "b": 7.259, "c": 13.815, "alpha": 77.96, "beta": 77.36, "gamma": 75.56}, "sites": [["C", "2i", 0.0041, 0.0608, 0.1639], ["C", "2i", 0.0176, 0.5536, 0.1729], ["C", "2i", 0.1023, 0.258, 0.9778], ["C", "2i", 0.1057, 0.763, 0.9809], ["C", "2i", 0.1436, 0.3658, 0.8806], ["C", "2i", 0.2136, 0.0897, 0.1216], ["C", "2i", 0.2223, 0.5792, 0.1312], ["C", "2i", 0.2333, 0.7831, 0.5909], ["C", "2i", 0.2613, 0.8439, 0.4878], ["C", "2i", 0.2671, 0.6826, 0.0369], ["C", "2i", 0.368, 0.2724, 0.5224], ["C", "2i", 0.3966, 0.3334, 0.4186], ["C", "2i", 0.404, 0.6957, 0.6377], ["C", "2i", 0.462, 0.8166, 0.4287], ["C", "2i", 0.4921, 0.8859, 0.3202], ["H", "2i", 0.0098, 0.5194, 0.7619], ["H", "2i", 0.0218, 0.0114, 0.7706], ["H", "2i", 0.0959, 0.8015, 0.6297], ["H", "2i", 0.1427, 0.905, 0.4568], ["H", "2i", 0.2792, 0.3948, 0.3868], ["H", "2i", 0.2819, 0.3827, 0.8522], ["H", "2i", 0.3316, 0.5238, 0.169], ["H", "2i", 0.3705, 0.1144, 0.7172], ["H", "2i", 0.3838, 0.6558, 0.7085], ["H", "2i", 0.4059, 0.6994, 0.0098], ["H", "2i", 0.4948, 0.9805, 0.8541], ["N", "2i", 0.151, 0.8683, 0.886], ["N", "2i", 0.2627, 0.1823, 0.0302], ["N", "2i", 0.3319, 0.9473, 0.2753], ["N", "2i", 0.3748, 0.0186, 0.1758], ["Cl", "2i", 0.1151, 0.3074, 0.5906]]}}, "values": {"formation_energy_eV_per_atom": 0.033, "energy_above_hull_meV_per_atom": 283, "cohesive_energy_eV_per_atom": 5.19, "band_gap_eV": 2.16, "gap_is_direct": false, "least_direct_gap_eV": 2.18, "density_g_per_cm3": 1.55, "volume_Å3_per_atom": 9.76, "magnetic_order": "none", "covalent_groups_of_non_metals_per_formula_unit": {"C15H11ClN4": 1}, "dimensions_of_bonding": 0, "is_polar": false, "nearest_neighbours_Å": {"H–N": 1.03, "C–H": 1.08, "C–N": 1.29, "C–C": 1.37, "C–Cl": 1.74}, "neighbours": {"C1 and C15": "1 H at 1.08 to 1.09 Å, 1 N at 1.29 to 1.31 Å and 1 C at 1.43 to 1.45 Å (N–C–C 121 to 122°)", "C2, C5, C7, C8, C9, C10, C12 and C13": "1 H at 1.08 to 1.09 Å and 2 C at 1.37 to 1.41 Å (C–C–C 120 to 122°)", "C3 and C4": "1 N at 1.35 to 1.37 Å and 2 C at 1.41 to 1.42 Å", "C6": "2 N at 1.32 and 1.37 Å and 1 C at 1.43 Å", "C11": "2 C at 1.39 and 1.40 Å (122° apart) and 1 Cl at 1.74 Å", "C14": "3 C (2 at 1.40 and 1 at 1.45 Å)", "H1, H2, H3, H4, H5, H6, H7, H8, H9 and H10": "1 C at 1.08 to 1.09 Å", "H11": "1 N at 1.03 Å, facing 1 N at 2.34 Å (N–H···N 162°)", "N1 and N2": "2 C at 1.31 to 1.37 Å (117 to 118° apart)", "N3": "1 C at 1.29 Å and 1 N at 1.34 Å (C–N–N 116°)", "N4": "1 H at 1.03 Å, 1 N at 1.34 Å and 1 C at 1.37 Å (N–N–C 121°)", "Cl": "1 C at 1.74 Å"}, "lowest_mixture_of_other_formulas": [{"formula": "C", "share_of_atoms": 0.468}, {"formula": "NH3", "space_group": "P2_13", "share_of_atoms": 0.258, "formation_energy_eV_per_atom": -0.365, "structure_is_from": "the Materials Project"}, {"formula": "NH4Cl", "space_group": "P-43m", "share_of_atoms": 0.194, "formation_energy_eV_per_atom": -0.706, "structure_is_from": "the Materials Project"}, {"formula": "C3H6N6", "space_group": "P2_1/c", "share_of_atoms": 0.081, "formation_energy_eV_per_atom": -0.23}], "energy_above_that_mixture_meV_per_atom": 283}, "measured": ["Measured at 100 K: a = 6.687 Å, b = 7.259 Å, c = 13.815 Å, α = 77.96°, β = 77.36° and γ = 75.56° (Gomes et al., Acta Crystallographica C, 2013; COD 2019090). The relaxed volume is 3.2% smaller. In the measured cell, the relaxed fractional coordinates put every atom but H within 0.06 Å of its measured place, and every H within 0.21 Å. A measured place of H is often rough, above all where it was found with X-rays, which hardly see H and put it too near the atom that it is bonded to."], "notes_on_the_results": {"notes": ["DFT reaches this structure both by itself and after a learned potential has taken the relaxation's first steps. No distortion of lower symmetry was looked for, except any that an order of spins or orbitals brings, so the crystal may be unstable against one.", "The strongest bonds, judged by their lengths, form separate C₁₅H₁₁N₄Cl groups, and the shortest contact between those is H–H at 2.17 Å. Between atoms other than H it is C–N at 3.20 Å.", "No moments survive from a start with parallel spins.", "The band gap is indirect, from Γ to the zone-boundary point k = (0.5, 0, 0). The least direct gap lies at Γ. Here k is in the reciprocal axes of the conventional cell."]}, "run_times": {"relaxation_and_ground_state": ["The learned potential PET-MAD, first guess at the structure, which DFT may not use (62 atoms): 55 s on 4 vCPUs (AMD EPYC).", "r²SCAN+rVV10 single point, 2 runs (62 atoms, 18 k-points, spin-polarised): 22 s each on 16 vCPUs (Intel Xeon).", "r²SCAN+rVV10 relaxation, 4 runs (62 atoms): from 13 s (24 k-points, 2 steps) to 38 s (72 k-points, 2 steps) on 16 vCPUs, summing to 1.8 min.", "r²SCAN+rVV10 single point with band energies, 2 runs (62 atoms, 24 k-points): 18 s (bands at 53 k-points) and 22 s (bands at 110 k-points) on 16 vCPUs (AMD EPYC).", "Together these used 54 vCPU-minutes."]}}